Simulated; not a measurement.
{"formula": "Pd2NiSi", "space_group": "Cmcm", "property": "orbital make-up of the electronic states", "method": {"name": "r²SCAN, with Löwdin's projections of the states", "program": "our DFT code", "known_error": "In our tests on 61 crystals, our DFT code and VASP agreed within 0.05 eV on a centre and 1 point on a share nine times in ten, but another choice of orbitals often changes a share by 10 to 60% of itself, and typically moves a centre by 0.1 eV, or by 0.3 for an early metal's d and 0.7 for a metal's p."}, "notes": ["Our DFT code projects the states on free atoms' orbitals, made orthogonal by Löwdin's method, and our own script averages over energy, so counts and shares are approximate.", "A shell's centre is the mean energy of the middle 80% of its filled states, over all its element's atoms, and its marks are the means around their 10% and 90% points. Its count includes its share of the bonds, so a formally empty shell has one too.", "Energies are from the Fermi level, and states are counted down to −12 eV, or −17 for Si 3p. A shell may have gaps between its marks, so its centre is a mean and needn't be a level. Weight in a distant band can pull a mark far out, and the centre too.", "Densities of states are of both spins, and are converged to about 5%, except beside narrow peaks and in dips. Those at the Fermi level are averaged over about 0.1 eV, so beside a steep edge they take in its tail.", "The rest of the states lies in shells that aren't named, such as most elements' outer s, or in no orbital, as between the atoms. Most metals' empty p shells aren't projected on, so their neighbours' counts and shares take in part of that weight."], "structure": {"cell": {"a": 2.781, "b": 10.163, "c": 7.401}, "sites": [["Pd", "8f", 0, 0.1306, 0.0548], ["Ni", "4c", 0, 0.4509, 0.25], ["Si", "4c", 0, 0.7711, 0.25]], "relaxed_in": "r²SCAN", "starting_structure": "a calculated one from the Alexandria database"}, "values": {"filled_shells": {"Pd 4d": {"electrons_per_atom": 9.3, "centre_eV": -3.62, "lower_mark_eV": -5.7, "upper_mark_eV": -1.4}, "Ni 3d": {"electrons_per_atom": 8.9, "centre_eV": -1.54, "lower_mark_eV": -3.6, "upper_mark_eV": -0.5}, "Si 3p": {"electrons_per_atom": 2.8, "centre_eV": -4.95, "lower_mark_eV": -7.8, "upper_mark_eV": -1.4}}, "states_at_the_fermi_level_per_eV_per_atom": 0.41, "mean_states_per_eV_per_atom_in_ranges_from_the_fermi_level": {"−1.5 to 0 eV": 1.24, "−0.3 to 0 eV": 0.49, "0 to 0.3 eV": 0.41, "0 to 1.5 eV": 0.34}, "shares_at_the_fermi_level_percent": {"Ni 3d": 42, "Pd 4d": 26, "Si 3p": 17, "the rest": 14}, "states_at_the_fermi_level_per_eV_per_atom_of_its_element": {"Pd 4d": 0.21, "Ni 3d": 0.69, "Si 3p": 0.29}}, "ground_state": {"method": "r²SCAN", "program": "our DFT code", "energy_above_hull_meV_per_atom": 111, "magnetic_order": "none"}, "notes_on_the_results": {"notes": ["Within 1.5 eV of the Fermi level the density of states, per eV and atom and averaged over about 0.1 eV, is highest (1.70) at −0.75 eV. Within 1.5 eV of the Fermi level it is lowest (0.22) at the upper end of that range."]}, "run_times": {"this_property": ["Our DFT code, r²SCAN single point with density of states (8 atoms, 845 k-points, 5,184-point k-mesh for the density of states): 53 s on 16 vCPUs (Intel Xeon)."]}}